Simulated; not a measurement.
{"material": "amorphous Si₈₆Y₁₄ oxide", "family": "silicate glasses and oxynitrides", "design": {"base": "Si", "second": "Y", "second_percent": 14, "third": null, "third_percent": 0, "fourth": null, "fourth_percent": 0, "nitrogen": 0}, "nominal_atomic_percent": {"O": 65.87, "Si": 29.35, "Y": 4.78}, "method": "One cell of this glass, which learned potentials quenched from the melt and DFT then relaxed. One cell's values scatter about the glass's. Springs kept the hot anions from pairing. So fast a quench leaves more disorder than a real glass has, and the composition may really crystallise or unmix. VASP then calculated the cells in r²SCAN+rVV10 at one k-point, without spin. A cell counts as relaxed if no force is over 0.15 eV/Å. A learned potential proposes how the ions follow a strain or a field, and directions in which it slides are pinned. That can leave one cell's modulus a fifth too high. The moduli are Voigt's averages, an upper bound. Neighbours are counted within 1.32 times the cation's usual distance to its three nearest anions, and their means are over the cations. The mean bond length averages each kind of bond's median. The formation energy is from the elements' crystals and molecules, whose runs had their own cutoff and k-meshes, with no correction. The electrons' responses are plain r²SCAN's. The spectrum is of independent electrons on a finer mesh, with the empty bands raised by HSE06's shift. Tauc's line is fitted where α is 30,000 to 200,000 per cm, and no gap is given where it ends well below the cells' lowest transitions. The index is at 633 nm, from ε∞ in a finite field, with that spectrum's dispersion.", "check_against_measurements": {"summary": "Against measurements on dense films and bulk glasses of oxides and oxynitrides, this method's mean error, and its root-mean-square error in a change, were: density 1% low and 5% (45 cases); Young's modulus 18% low and 21% (29 cases); index 1% high and 3% (34 cases); dielectric constant κ 3% low and 37% (76 cases); Tauc gap 13% low and 23% (31 cases, and 1 with no value). Over amorphous materials of all sorts, they were 1% high and 2% for 50 bond lengths, and 1% high and 13% for 53 coordination numbers. No formation energy or thermal conductivity was compared.", "properties": {"density": {"bar": "met", "least_change_taken_as_resolved": "12%"}, "Young's modulus": {"bar": "missed, with an error in a change of 21% (23% among films), against a bar of 11% and 64% for predicting no change", "least_change_taken_as_resolved": "26%"}, "refractive index": {"bar": "missed, with an error in a change of 4.1% among films, against a bar of 3.5% and 19% for predicting no change", "least_change_taken_as_resolved": "7%"}, "dielectric constant κ": {"bar": "missed, with an error in a change of 37% (45% among films), against a bar of 15% and 90% for predicting no change", "least_change_taken_as_resolved": "57%"}, "Tauc gap": {"bar": "missed, with an error in a change of 23%, against a bar of 9% and 39% for predicting no change", "least_change_taken_as_resolved": "26%"}, "mean bond length": {"bar": "missed, with an error in a change of 2.7% among films, against a bar of 2% and 22% for predicting no change", "least_change_taken_as_resolved": "4%"}, "mean coordination number": {"bar": "missed, with an error in a change of 13% (15% among films), against a bar of 10% and 69% for predicting no change", "least_change_taken_as_resolved": "17%"}}}, "atoms_in_the_cell": {"O": 66, "Si": 30, "Y": 4}, "density_g_per_cm3": 2.648, "mean_coordination": 4.206, "mean_bond_length_angstrom": 1.727, "formation_energy_ev_per_atom": -3.035, "static_dielectric_constant": 6.025, "refractive_index": 1.543, "tauc_gap_ev": 6.452, "electronic_dielectric_constant": 2.35, "hse06_gap_between_levels_at_gamma_ev": 5.894, "failures": ["It gave no elastic constants. They came out unstable, which this method's noise can cause."], "structure_from_the_learned_potential": {"cubic_cell_side_angstrom": 11.256, "positions_angstrom": {"O": [[3.271, 7.806, 4.364], [9.809, 5.97, 5.092], [4.188, 2.6, 4.448], [9.073, 3.166, 3.868], [7.056, 8.921, 2.368], [8.057, 11.201, 0.429], [1.339, 1.088, 10.141], [10.996, 1.306, 3.764], [0.229, 8.317, 9.645], [3.77, 5.047, 8.977], [7.093, 5.78, 0.447], [9.559, 4.879, 0.871], [4.788, 7.759, 1.735], [0.955, 7.478, 0.749], [2.288, 5.018, 11.169], [10.859, 2.994, 1.825], [10.519, 8.163, 6.269], [1.95, 3.382, 8.186], [2.685, 7.359, 9.975], [9.339, 9.566, 8.833], [8.845, 0.077, 4.537], [1.965, 9.773, 10.917], [10.536, 2.811, 10.534], [6.449, 11.254, 5.465], [6.614, 2.336, 3.551], [8.356, 2.501, 0.819], [9.158, 7.094, 9.565], [11.229, 10.47, 7.166], [6.706, 6.399, 9.066], [10.87, 2.626, 7.019], [4.789, 6.069, 10.964], [5.278, 10.235, 0.876], [10.594, 0.316, 0.239], [7.88, 2.19, 6.039], [8.643, 0.043, 7.094], [10.252, 0.813, 8.928], [1.979, 3.081, 5.66], [8.396, 8.18, 4.656], [6.266, 6.84, 3.918], [4.704, 0.919, 2.549], [9.881, 10.454, 2.381], [0.161, 4.104, 3.988], [8.668, 4.743, 8.344], [1.861, 8.903, 6.229], [4.71, 3.584, 2.101], [4.281, 2.322, 8.908], [3.567, 5.206, 4.832], [9.602, 9.072, 0.13], [3.389, 0.67, 0.334], [2.819, 5.891, 2.519], [6.912, 4.501, 5.168], [3.291, 11.106, 9.082], [1.06, 6.405, 4.335], [6.46, 8.219, 11.039], [8.584, 6.849, 2.409], [8.165, 6.964, 6.975], [5.594, 11.124, 7.948], [4.35, 9.786, 5.734], [7.388, 4.584, 2.611], [4.197, 7.393, 6.733], [3.962, 0.947, 6.649], [4.254, 3.902, 6.805], [0.005, 10.065, 4.585], [7.781, 1.791, 9.625], [0.567, 5.008, 6.525], [5.938, 1.441, 0.256]], "Si": [[9.231, 7.342, 5.759], [8.216, 5.517, 1.591], [8.266, 6.249, 8.501], [5.125, 11.048, 6.341], [3.288, 5.882, 10.276], [0.949, 3.436, 6.901], [9.88, 10.801, 7.975], [10.256, 11.092, 3.819], [7.511, 3.596, 4.003], [1.488, 8.229, 10.689], [5.852, 8.798, 1.233], [11.027, 1.254, 10.275], [5.055, 2.397, 3.092], [7.517, 7.722, 3.357], [7.508, 1.4, 11.128], [7.92, 0.633, 5.732], [4.283, 0.819, 8.273], [9.758, 3.236, 0.646], [2.481, 11.234, 10.468], [3.412, 8.476, 5.864], [9.904, 8.495, 9.898], [9.478, 10.54, 0.82], [0.337, 9.381, 6.026], [3.549, 3.631, 8.277], [4.845, 0.503, 1.003], [2.664, 6.371, 4.032], [6.266, 6.688, 10.604], [10.562, 2.82, 3.44], [3.465, 3.617, 5.397], [0.042, 5.354, 5.051]], "Y": [[0.98, 5.53, 1.436], [5.071, 5.67, 2.119], [8.858, 2.644, 7.93], [5.739, 6.066, 5.983]]}}, "structure_relaxed_by_dft": {"cubic_cell_side_angstrom": 11.223, "positions_angstrom": {"O": [[3.271, 7.784, 4.351], [9.768, 5.945, 5.068], [4.22, 2.583, 4.463], [9.064, 3.16, 3.84], [7.034, 8.94, 2.375], [8.024, 11.168, 0.437], [1.331, 1.074, 10.066], [10.989, 1.293, 3.753], [0.228, 8.312, 9.591], [3.769, 5.043, 8.943], [7.085, 5.757, 0.432], [9.544, 4.875, 0.879], [4.8, 7.731, 1.741], [0.927, 7.443, 0.728], [2.28, 4.996, 11.123], [10.847, 2.975, 1.809], [10.501, 8.121, 6.275], [1.948, 3.359, 8.164], [2.679, 7.352, 9.939], [9.281, 9.533, 8.793], [8.828, 0.083, 4.511], [1.944, 9.75, 10.903], [10.508, 2.818, 10.489], [6.414, 0.024, 5.413], [6.619, 2.305, 3.513], [8.335, 2.499, 0.819], [9.138, 7.058, 9.543], [11.183, 10.447, 7.149], [6.679, 6.385, 9.032], [10.828, 2.604, 6.989], [4.772, 6.06, 10.94], [5.239, 10.206, 0.836], [10.558, 0.324, 0.234], [7.856, 2.21, 5.985], [8.591, 0.06, 7.061], [10.187, 0.814, 8.902], [1.973, 3.062, 5.638], [8.389, 8.188, 4.65], [6.252, 6.846, 3.941], [4.675, 0.891, 2.565], [9.865, 10.409, 2.37], [0.175, 4.1, 3.971], [8.637, 4.717, 8.325], [1.863, 8.874, 6.227], [4.69, 3.561, 2.103], [4.287, 2.313, 8.888], [3.554, 5.181, 4.801], [9.573, 9.041, 0.124], [3.347, 0.693, 0.355], [2.804, 5.878, 2.501], [6.865, 4.48, 5.143], [3.321, 11.051, 9.084], [1.056, 6.405, 4.34], [6.463, 8.203, 11.009], [8.541, 6.854, 2.402], [8.14, 6.938, 6.953], [5.612, 11.113, 7.915], [4.363, 9.728, 5.741], [7.372, 4.572, 2.607], [4.162, 7.331, 6.729], [3.923, 0.92, 6.636], [4.246, 3.89, 6.788], [0.007, 10.014, 4.574], [7.73, 1.791, 9.6], [0.565, 4.99, 6.517], [5.907, 1.449, 0.286]], "Si": [[9.209, 7.323, 5.743], [8.194, 5.512, 1.591], [8.238, 6.225, 8.479], [5.113, 11.016, 6.316], [3.28, 5.873, 10.242], [0.943, 3.414, 6.881], [9.824, 10.774, 7.943], [10.243, 11.049, 3.804], [7.499, 3.57, 3.995], [1.473, 8.21, 10.65], [5.844, 8.789, 1.227], [10.99, 1.256, 10.231], [5.049, 2.371, 3.09], [7.489, 7.732, 3.361], [7.472, 1.401, 11.107], [7.889, 0.648, 5.686], [4.282, 0.81, 8.255], [9.736, 3.232, 0.641], [2.47, 11.202, 10.445], [3.405, 8.435, 5.86], [9.868, 8.47, 9.855], [9.449, 10.506, 0.818], [0.34, 9.349, 6.021], [3.545, 3.621, 8.259], [4.807, 0.503, 1.012], [2.653, 6.356, 4.016], [6.247, 6.673, 10.575], [10.555, 2.807, 3.426], [3.46, 3.602, 5.379], [0.042, 5.342, 5.041]], "Y": [[0.969, 5.497, 1.416], [5.058, 5.644, 2.131], [8.815, 2.626, 7.904], [5.741, 6.047, 6.002]]}}, "run_times": ["melt and quench on the learned potential PET-MAD-S 1.6 (with VASP's single points, to correct its pressure), 6 runs (97 to 102 atoms): 2,864 to 11,192 s each on 4 vCPUs (AMD EPYC, Intel Xeon).", "r²SCAN+rVV10 relaxation in VASP, 6 runs (97 to 102 atoms): 218 to 645 s each on 16 vCPUs (AMD EPYC, Intel Xeon).", "r²SCAN response to a field in VASP, 4 runs (97 to 102 atoms): 1,168 to 2,360 s each on 16 vCPUs (AMD EPYC).", "r²SCAN+rVV10 force constants in VASP, 4 runs (97 to 102 atoms): 379 to 836 s each on 16 vCPUs (AMD EPYC, Intel Xeon).", "r²SCAN+rVV10 elastic constants in VASP, 4 runs (97 to 102 atoms): 851 to 1,527 s each on 16 vCPUs (AMD EPYC).", "HSE06 levels in VASP, 4 runs (97 to 102 atoms): 169 to 250 s each on 16 vCPUs (AMD EPYC).", "r²SCAN optical spectrum in VASP, 4 runs (97 to 102 atoms): 619 to 1,122 s each on 16 vCPUs (AMD EPYC).", "r²SCAN+rVV10 elastic constants in VASP, with no result, 2 runs: 650 to 735 s each on 16 vCPUs (Intel Xeon)."]}